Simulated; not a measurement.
{"formula": "C16H12F2N2O2", "space_group": "P-1", "property": "relaxed structure and formation energy", "method": {"name": "r²SCAN+rVV10", "program": "dft", "known_error": "On molecular and organic crystals with hydrogen in our tests, none with a Hubbard U, it put 14 formation energies 0.1 eV per atom below their measured enthalpies, and made volumes 5% too small, on average. Its competing phases and elements may have used any of our builds. Put on one zero, their energies agreed within 0.13 meV per atom in nine of ten, but about one magnetic run in fifty ended in another state."}, "notes": ["The hull is built from a list of measured and predicted phases of these elements, in the same method. Most of those were relaxed by a learned potential and then loosely by DFT, which in a few left the potential's cell as it was.", "The formation energy leaves out zero-point energy, which matters with so much hydrogen, and in our tests those of compounds rich in N–H bonds lay 0.06 to 0.19 eV per atom below their measured enthalpies.", "The cohesive energy is relative to free atoms, and not to free molecules.", "An organic compound can lie far above the hull and still keep, since its bonds change only over high barriers.", "The groups are judged by their atoms' distances, and leave out bonds to metals.", "A label such as C1 counts that element's sites, in the structure's order.", "The formation energy is relative to graphite, H₂ molecules, O₂ molecules, N₂ molecules and F₂ molecules.", "Our list of phases has no other structure of this formula, so none was compared.", "In a crystal of molecules, the gap in r²SCAN+rVV10 was typically 35 to 45% narrower than by G₀W₀ in our tests."], "values": {"formation_energy_eV_per_atom": -0.221, "energy_above_hull_meV_per_atom": 307, "cohesive_energy_eV_per_atom": 5.18, "band_gap_eV": 2.57, "gap_is_direct": false, "least_direct_gap_eV": 2.63, "density_g_per_cm3": 1.51, "volume_Å3_per_atom": 9.78, "magnetic_order": "none", "covalent_groups_of_non_metals_per_formula_unit": {"C16H12F2N2O2": 1}, "dimensions_of_bonding": 0, "is_polar": false, "nearest_neighbours_Å": {"H–N": 1.01, "C–H": 1.08, "C–N": 1.16, "C–O": 1.23, "C–C": 1.35, "C–F": 1.35}, "neighbours": {"C1": "1 N at 1.33 Å, 1 O at 1.37 Å and 1 C at 1.37 Å", "C2, C6 and C12": "2 H at 1.09 to 1.10 Å (105 to 108° apart) and 2 C at 1.48 to 1.53 Å (C–C–C 110 to 112°)", "C3 and C14": "2 C at 1.35 to 1.50 Å and 1 O at 1.23 to 1.36 Å", "C4, C9 and C11": "3 C at 1.35 to 1.52 Å", "C5": "1 N at 1.16 Å and 1 C at 1.39 Å (N–C–C 178°)", "C7, C13 and C15": "1 H at 1.08 Å and 2 C at 1.38 to 1.39 Å (C–C–C 116 to 119°)", "C8 and C16": "1 F at 1.35 Å and 2 C at 1.38 to 1.39 Å", "C10": "1 H at 1.09 Å and 3 C (1 at 1.50, 1 at 1.51 and 1 at 1.52 Å)", "H1, H2, H3, H5, H6, H8, H9, H10, H11 and H12": "1 C at 1.08 to 1.10 Å", "H4": "1 N at 1.02 Å, facing 1 N at 2.00 Å (N–H···N 171°)", "H7": "1 N at 1.01 Å, facing 1 O at 1.90 Å (N–H···O 137°)", "O1": "2 C at 1.36 and 1.37 Å (119° apart)", "O2": "1 C at 1.23 Å", "N1": "2 H at 1.01 and 1.02 Å (116° apart) and 1 C at 1.33 Å", "N2": "1 C at 1.16 Å", "F1 and F2": "1 C at 1.35 Å"}, "lowest_mixture_of_other_formulas": [{"formula": "C", "share_of_atoms": 0.471}, {"formula": "NH4F", "space_group": "P-43m", "share_of_atoms": 0.353, "formation_energy_eV_per_atom": -0.962, "structure_is_from": "our own calculations"}, {"formula": "H2O", "space_group": "R-3", "share_of_atoms": 0.176, "formation_energy_eV_per_atom": -1.067, "structure_is_from": "the Materials Project"}], "energy_above_that_mixture_meV_per_atom": 307}, "structure": {"cell": {"a": 8.757, "b": 8.643, "c": 9.723, "alpha": 75.36, "beta": 72.44, "gamma": 75}, "sites": [["C", "2i", 0.0037, 0.1791, 0.364], ["C", "2i", 0.0511, 0.1547, 0.7708], ["C", "2i", 0.099, 0.9967, 0.72], ["C", "2i", 0.1471, 0.7202, 0.6073], ["C", "2i", 0.1675, 0.5871, 0.5426], ["C", "2i", 0.1836, 0.1816, 0.8292], ["C", "2i", 0.1951, 0.6065, 0.925], ["C", "2i", 0.2206, 0.4866, 0.0445], ["C", "2i", 0.2514, 0.9046, 0.6944], ["C", "2i", 0.2872, 0.7374, 0.6592], ["C", "2i", 0.3142, 0.6058, 0.7921], ["C", "2i", 0.3512, 0.1408, 0.7249], ["C", "2i", 0.3579, 0.3624, 0.039], ["C", "2i", 0.3873, 0.9716, 0.6946], ["C", "2i", 0.4546, 0.4843, 0.7815], ["C", "2i", 0.4719, 0.366, 0.9048], ["H", "2i", 0.0273, 0.2534, 0.679], ["H", "2i", 0.0661, 0.8432, 0.1465], ["H", "2i", 0.084, 0.699, 0.9363], ["H", "2i", 0.1458, 0.2937, 0.4215], ["H", "2i", 0.1587, 0.3081, 0.8424], ["H", "2i", 0.1828, 0.1039, 0.9377], ["H", "2i", 0.2455, 0.1125, 0.3641], ["H", "2i", 0.3552, 0.2249, 0.6187], ["H", "2i", 0.3775, 0.2718, 0.135], ["H", "2i", 0.4006, 0.7245, 0.5722], ["H", "2i", 0.4499, 0.1527, 0.7656], ["H", "2i", 0.4487, 0.5163, 0.319], ["O", "2i", 0.0305, 0.0484, 0.2983], ["O", "2i", 0.4717, 0.1069, 0.3357], ["N", "2i", 0.1378, 0.1899, 0.3948], ["N", "2i", 0.1893, 0.4745, 0.489], ["F", "2i", 0.1072, 0.4916, 0.1735], ["F", "2i", 0.3915, 0.752, 0.1057]], "relaxed_in": "r²SCAN+rVV10", "before_relaxation": {"source": "a measured one from the Crystallography Open Database", "space_group": "P-1", "cell": {"a": 8.777, "b": 8.823, "c": 10.194, "alpha": 75.08, "beta": 73.62, "gamma": 74.83}, "sites": [["C", "2i", 0.001, 0.1875, 0.3627], ["C", "2i", 0.047, 0.143, 0.7655], ["C", "2i", 0.0981, 0.9873, 0.7187], ["C", "2i", 0.1475, 0.717, 0.6126], ["C", "2i", 0.1698, 0.5864, 0.5485], ["C", "2i", 0.1754, 0.1687, 0.826], ["C", "2i", 0.2065, 0.6022, 0.9152], ["C", "2i", 0.2348, 0.4828, 0.0266], ["C", "2i", 0.2484, 0.8997, 0.6969], ["C", "2i", 0.2874, 0.7351, 0.6632], ["C", "2i", 0.32, 0.6043, 0.7882], ["C", "2i", 0.3425, 0.1309, 0.7325], ["C", "2i", 0.3681, 0.3623, 0.0208], ["C", "2i", 0.3821, 0.966, 0.7019], ["C", "2i", 0.4578, 0.4844, 0.7781], ["C", "2i", 0.4769, 0.3665, 0.8947], ["H", "2i", 0.0289, 0.2294, 0.687], ["H", "2i", 0.0543, 0.8555, 0.1645], ["H", "2i", 0.1125, 0.6813, 0.9241], ["H", "2i", 0.1329, 0.2745, 0.4334], ["H", "2i", 0.1518, 0.2791, 0.8368], ["H", "2i", 0.1731, 0.1003, 0.9176], ["H", "2i", 0.2243, 0.1312, 0.3726], ["H", "2i", 0.3485, 0.2087, 0.6454], ["H", "2i", 0.3844, 0.2819, 0.0979], ["H", "2i", 0.3851, 0.7272, 0.5873], ["H", "2i", 0.4227, 0.1406, 0.7771], ["H", "2i", 0.4641, 0.5168, 0.3053], ["O", "2i", 0.0315, 0.0587, 0.3002], ["O", "2i", 0.4787, 0.1091, 0.3234], ["N", "2i", 0.1353, 0.1991, 0.3932], ["N", "2i", 0.1913, 0.4801, 0.4961], ["F", "2i", 0.1238, 0.4864, 0.1503], ["F", "2i", 0.3876, 0.7512, 0.1165]]}}, "measured": ["Measured at an unlisted temperature: a = 8.777 Å, b = 8.823 Å, c = 10.194 Å, α = 75.08°, β = 73.62° and γ = 74.83° (Li, Zeitschrift für Kristallographie - New Crystal Structures, 2016; COD 8106925). The relaxed volume is 7.1% smaller. In the measured cell, the relaxed fractional coordinates put every atom but H within 0.25 Å of its measured place, and every H within 0.36 Å. A measured place of H is often rough, above all where it was found with X-rays, which hardly see H and put it too near the atom that it is bonded to."], "notes_on_the_results": {"notes": ["DFT reaches this structure both by itself and after a learned potential has taken the relaxation's first steps. No distortion of lower symmetry was looked for, except any that an order of spins or orbitals brings, so the crystal may be unstable against one.", "Its volume ends 7% smaller than in the measured structure from which it began. The calculation leaves out thermal and zero-point expansion.", "The strongest bonds, judged by their lengths, form separate C₁₆H₁₂O₂N₂F₂ groups, and the shortest contact between those is H–O at 1.90 Å. Between atoms other than H it is O–N at 2.74 Å.", "The NH₄F in the mixture lies 11 meV per atom below a measured form, which is in space group P6_3mc (COD 2107259).", "No moments survive from a start with parallel spins.", "The band gap is indirect, from the zone-boundary point k = (0.5, 0, 0) to a point near k = (0.24, 0.34, 0.37). The least direct gap lies at the zone-boundary point k = (0.5, 0, 0.5). Here k is in the reciprocal axes of the conventional cell."]}, "run_times": {"relaxation_and_ground_state": ["The learned potential PET-MAD, first guess at the structure, which DFT may not use (68 atoms): 51 s on 4 vCPUs (AMD EPYC).", "r²SCAN+rVV10 single point, 2 runs (68 atoms, 18 k-points, spin-polarised): 30 to 33 s each on 16 vCPUs (Intel Xeon).", "r²SCAN+rVV10 relaxation, 4 runs (68 atoms): from 16 s (12 k-points, 14 steps) to 49 s (72 k-points, 2 steps) on 16 vCPUs, summing to 2.1 min.", "r²SCAN+rVV10 single point with band energies, 3 runs (68 atoms, 18 k-points): from 11 s (bands at 30 k-points) to 53 s (bands at 70 k-points) on 16 vCPUs, summing to 94 s.", "Together these used 79 vCPU-minutes."]}}